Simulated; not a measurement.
{"formula": "Pd14GaTe", "space_group": "Amm2", "property": "plasma frequency and Fermi velocity", "method": {"name": "r²SCAN", "program": "The DFT code and BoltzTraP2 26.3.1", "known_error": "In our tests on 28 metals, its plasma frequencies missed the measured ones by 13% in the median and were mostly too high, most of all in the magnets Fe and FeSn, at 1.7 and 2.6 times the measured."}, "notes": ["BoltzTraP2 interpolated the bands from 6886 irreducible k-points. The sums over the Fermi surface are at 300 K, without spin–orbit coupling. The plasma frequency is Drude's, unscreened. All electrons are taken to have one mean free path λ, which isn't calculated. Correlations that make electrons heavier are left out."], "values": {"plasma_frequency_eV": 3.07, "rms_fermi_velocity_1e5_m_per_s": 2.29, "resistivity_times_mean_free_path_1e-16_ohm_m2": 14.3, "lowest_plasma_frequency_eV": 2.79, "highest_plasma_frequency_eV": 3.3, "resistivity_times_mean_free_path_along_best_axis_1e-16_ohm_m2": 12.6, "resistivity_times_mean_free_path_along_worst_axis_1e-16_ohm_m2": 15.7}, "structure": {"cell": {"a": 8.901, "b": 5.921, "c": 9.318}, "sites": [["Pd", "2a", 0, 0, -0.0002], ["Pd", "2a", 0, 0, 0.5], ["Pd", "4c", 0.2426, 0, 0.69], ["Pd", "4c", 0.2488, 0, 0.19], ["Pd", "4d", 0, 0.2477, 0.252], ["Pd", "4e", 0.5, 0.2467, 0.636], ["Pd", "8f", 0.2604, 0.2434, 0.4391], ["Ga", "2b", 0.5, 0, 0.3726], ["Te", "2b", 0.5, 0, 0.8806]], "relaxed_in": "r²SCAN", "starting_structure": "a calculated one from the Alexandria database"}, "ground_state": {"method": "r²SCAN", "program": "dft", "energy_above_hull_meV_per_atom": 86, "magnetic_order": "none"}, "notes_on_the_results": {"notes": ["The plasma frequency is 3.30 eV along b, 3.08 along c and 2.79 along a, with a root mean square of 3.07. On their own k-mesh, these sums have 1.06 states per eV and atom at the Fermi level.", "The resistivity times λ is 12.6 × 10⁻¹⁶ Ω m² along b, 15.1 along c and 15.7 along a, with a harmonic mean of 14.3."]}, "run_times": {"this_property": ["r²SCAN single point with band energies, 27 runs (16 atoms, 180 k-points): from 33 s (bands at 60 k-points) to 3.7 min (bands at 574 k-points) on 16 vCPUs (Intel Xeon), summing to 64 min.", "BoltzTraP2, band interpolation and Boltzmann transport, 5 runs (16 atoms, 16 bands): from 4 s (60 irreducible k-points) to 44 s (2,496 irreducible k-points) on 4 vCPUs (AMD EPYC), summing to 65 s.", "BoltzTraP2, band interpolation and Boltzmann transport (16 atoms, 16 bands, 6,886 irreducible k-points): 1.7 min on 32 vCPUs (AMD EPYC).", "Together these used 18 vCPU-hours."]}}